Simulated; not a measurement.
{"formula": "Li3PdSc3O8", "space_group": "R-3m", "property": "relaxed structure and formation energy", "method": {"name": "r²SCAN", "program": "dft", "known_error": "On oxides and halides in our tests, it missed measured formation enthalpies by 0.07 eV per atom and volumes by 1% on average. Its competing phases and elements may have used any of our builds. Put on one zero, their energies agreed within 0.13 meV per atom in nine of ten, but about one magnetic run in fifty ended in another state."}, "notes": ["A learned potential took the relaxation's first steps, and DFT finished it. No distortion of lower symmetry was looked for, except any that an order of spins or orbitals brings, so the crystal may be unstable against one.", "The hull is built from a list of measured and predicted phases of these elements, in the same method. Most of those were relaxed by a learned potential and then loosely by DFT, which in a few left the potential's cell as it was.", "In our tests the cohesive energies of 22 transition metals missed by 0.4 eV per atom on average, and a compound carries its elements' errors in proportion.", "A label such as O1 counts that element's sites, in the structure's order.", "The formation energy is relative to bcc Li, fcc Pd (ferromagnetic in r²SCAN, unlike the real metal; the moments lower that metal by about 10 meV per Pd atom), hcp Sc (ferromagnetic in r²SCAN, unlike the real metal; the moments lower that metal by about 40 meV per Sc atom) and O₂ molecules.", "Our list of phases has no other structure of this formula, so none was compared.", "In our tests on compounds of Rh, Ir, Pd, Pt or Au with oxygen or a halogen, the gap in r²SCAN was typically 30 to 50% narrower than HSE06's, which may itself be too wide."], "values": {"formation_energy_eV_per_atom": -2.67, "energy_above_hull_meV_per_atom": 59, "cohesive_energy_eV_per_atom": 5.58, "band_gap_eV": 2.15, "gap_is_direct": false, "least_direct_gap_eV": 2.16, "density_g_per_cm3": 4.06, "volume_Å3_per_atom": 10.64, "magnetic_order": "none", "dimensions_of_bonding": 3, "is_polar": false, "nearest_neighbours_Å": {"Pd–O": 2.02, "Sc–O": 2.09, "Li–O": 2.19}, "neighbours": {"Li": "6 O (4 at 2.19 and 2 at 2.22 Å) [LiO₆ octahedron, angles 84 to 96°]", "Pd": "6 O at 2.02 Å [PdO₆ octahedron, angles 87 to 93°]", "Sc": "6 O (2 at 2.09 and 4 at 2.13 Å) [ScO₆ octahedron, angles 82 to 98°]", "O1": "3 Sc at 2.09 Å and 3 Li at 2.22 Å", "O2": "1 Pd at 2.02 Å, 2 Sc at 2.13 Å and 2 Li at 2.19 Å"}, "shortest_distances_of_other_pairs_Å": {"Li–Pd": 3.01, "Li–Sc": 3.01, "Li–Li": 3.08, "Pd–Sc": 3.08, "Sc–Sc": 3.08}, "lowest_mixture_of_other_formulas": [{"formula": "Li2PdO3", "space_group": "C2/m", "share_of_atoms": 0.4, "formation_energy_eV_per_atom": -1.443, "structure_is_from": "the Materials Project"}, {"formula": "Sc2O3", "space_group": "Ia-3", "share_of_atoms": 0.333, "formation_energy_eV_per_atom": -3.857, "structure_is_from": "the Materials Project"}, {"formula": "LiScO2", "space_group": "I4_1/amd", "share_of_atoms": 0.267, "formation_energy_eV_per_atom": -3.247, "structure_is_from": "the Materials Project"}], "energy_above_that_mixture_meV_per_atom": 59}, "structure": {"cell": {"a": 6.159, "c": 14.571}, "sites": [["Li", "9d", 0.5, 0, 0.5], ["Pd", "3a", 0, 0, 0], ["Sc", "9e", 0.5, 0, 0], ["O", "6c", 0, 0, 0.2584], ["O", "18h", 0.159, 0.841, 0.0757]], "relaxed_in": "r²SCAN", "before_relaxation": {"source": "a calculated one from the Alexandria database", "space_group": "R-3m", "cell": {"a": 6.212, "c": 14.824}, "sites": [["Li", "9d", 0.5, 0, 0.5], ["Pd", "3a", 0, 0, 0], ["Sc", "9e", 0.5, 0, 0], ["O", "6c", 0, 0, 0.2588], ["O", "18h", 0.1601, 0.8399, 0.0756]]}}, "notes_on_the_results": {"notes": ["Through its 6 O, Li shares edges with 4 Li, 2 Pd and 4 Sc, and corners with 6 Sc. Through its 6 O, Pd shares edges with 6 Li and 6 Sc. Through its 6 O, Sc shares edges with 4 Li, 2 Pd and 4 Sc, and corners with 6 Li.", "No moments survive from a start with parallel spins.", "The band gap is indirect, from the zone-boundary point k = (0.5, 0, 0.5) to the zone-boundary point k = (0, 0.5, 1). The least direct gap lies at the zone-boundary point k = (0, 0.5, 1). Here k is in the reciprocal axes of the conventional cell."]}, "run_times": {"relaxation_and_ground_state": ["The learned potential PET-MAD, first guess at the structure, which DFT may not use (15 atoms): 9 s on 4 vCPUs (AMD EPYC).", "r²SCAN single point, 2 runs (15 atoms): 12 s (4×4×4 k-mesh, spin-polarised) and 13 s (6×6×6 k-mesh) on 4 vCPUs (Intel Xeon).", "r²SCAN relaxation (15 atoms, 4×4×4 k-mesh, 5 steps): 16 s on 4 vCPUs (Intel Xeon).", "r²SCAN single point with band energies, 3 runs (15 atoms, 4×4×4 k-mesh): from 12 s (bands at 33 k-points) to 16 s (bands at 60 k-points) on 4 vCPUs (Intel Xeon), summing to 41 s.", "Together these used 6.1 vCPU-minutes."]}}